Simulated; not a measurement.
{"formula": "RhPd2Be3", "space_group": "P4/mmm", "property": "electric field gradients and quadrupole couplings", "method": {"name": "r²SCAN", "program": "our DFT code", "known_error": "In our tests on 74 crystals, 83 quadrupole couplings of various elements lay typically 10% from the measured ones, and within 25% four times in five, though small ones can be far off."}, "notes": ["The gradients are for atoms at rest. Vzz is the tensor's principal value of largest size. A coupling is the size of eQVzz/h, for the isotope's tabulated quadrupole moment Q (Stone, IAEA, INDC(NDS)-0833, 2021). A site's number counts its element's sites in the structure's order.", "The gradient at Pd is what is left of large parts that cancel. In our repeats of gradients over 0.3 × 10²¹ V/m² that passed our other checks, our DFT code's and VASP's sizes differed by over a quarter at 3 of 36 sites of Pd and 12 of 55 of Pt."], "caution": "Some of these results are doubtful; see the notes after them.", "values": {"sites": {"Rh": {"Vzz_1e21_V_per_m2": 3.94, "asymmetry": 0.0}, "Pd": {"Vzz_1e21_V_per_m2": -2.41, "asymmetry": 0.0, "isotope": "105Pd", "quadrupole_coupling_size_MHz": 38.4, "highest_NQR_line_MHz": 11.5}, "Be1": {"Vzz_1e21_V_per_m2": 0.03}, "Be2": {"Vzz_1e21_V_per_m2": 0.06, "asymmetry": 0.0, "Vzz_axis": "along c (towards a neighbouring Be)", "isotope": "9Be", "quadrupole_coupling_size_MHz": 0.078, "highest_NQR_line_MHz": 0.039}}}, "structure": {"cell": {"a": 2.798, "c": 8.369}, "sites": [["Rh", "1a", 0, 0, 0], ["Pd", "2g", 0, 0, 0.3332], ["Be", "1d", 0.5, 0.5, 0.5], ["Be", "2h", 0.5, 0.5, 0.1502]], "relaxed_in": "r²SCAN", "starting_structure": "a calculated one from the Alexandria database"}, "ground_state": {"method": "r²SCAN", "program": "our DFT code", "energy_above_hull_meV_per_atom": 0, "magnetic_order": "none"}, "notes_on_the_results": {"notes": ["At Rh and Pd, a coarser mesh of k-points may change the gradient by up to a quarter, or by 0.04 × 10²¹ V/m² where it is small.", "At Be1 the asymmetry comes out as 0.00, with Vzz along c, and 9Be's coupling and highest NQR line as 0.04 and 0.02 MHz. Only Vzz is given as a value, and it shows only that the gradient is near zero, since in a metal so small a one may be mostly the k-mesh's noise."]}, "run_times": {"this_property": ["Our DFT code, r²SCAN single point with electric field gradients (6 atoms, 6,174 k-points): 10 s on 16 vCPUs (Intel Xeon).", "Our DFT code, r²SCAN single point with electric field gradients (6 atoms, 2,890 k-points): 22 s on 4 vCPUs (Intel Xeon).", "Together these used 4.1 vCPU-minutes."]}}